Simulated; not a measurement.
{"formula": "CaBi2Se4", "space_group": "Cmcm", "property": "band gap", "method": {"name": "HSE06, without phonons or spin–orbit coupling, but for the values that name the coupling", "program": "dft", "known_error": "In our tests on 56 compounds of Tl, Pb or Bi, HSE06 without spin–orbit coupling missed the measured gap by 0.5 eV on average, and was usually too wide."}, "notes": ["The change that spin–orbit coupling makes to the gap is from HSE06 made self-consistent with it.", "The gap with the coupling is the one to compare with measurement.", "In our tests on 16 gaps under 4 eV, HSE06 with the coupling was 0.2 eV narrower than measured on average, and it can be 1 eV narrower in an ionic crystal.", "Coordinates of k are in the reciprocal axes of the conventional cell.", "The remaining notes are on the crystal's structure and ground state.", "The ground state's two gaps alone don't show whether spin–orbit coupling has inverted the bands."], "caution": "Some of these results are doubtful; see the notes after them.", "values": {"band_gap_eV": 1.3, "gap_type": "indirect, but nearly direct", "valence_top_at": "Γ", "conduction_bottom_at": "zone-boundary point k = (0, 1, 0)", "least_direct_gap_eV": 1.33, "least_direct_gap_at": "zone-boundary point k = (0, 1, 0)", "band_gap_with_spin_orbit_eV": 0.35, "gap_type_with_spin_orbit": "direct, or nearly so", "least_direct_gap_with_spin_orbit_eV": 0.35}, "structure": {"cell": {"a": 4.1, "b": 13.604, "c": 14.118}, "sites": [["Ca", "4c", 0, 0.1145, 0.25], ["Bi", "8f", 0, 0.3654, 0.0734], ["Se", "4a", 0, 0, 0], ["Se", "4c", 0, 0.4649, 0.25], ["Se", "8f", 0, 0.2778, 0.6214]], "relaxed_in": "r²SCAN+rVV10", "starting_structure": "a calculated one from the Alexandria database"}, "ground_state": {"method": "r²SCAN+rVV10", "program": "dft", "energy_above_hull_meV_per_atom": 63, "band_gap_eV": 1.06, "band_gap_with_spin_orbit_eV": 0.22, "magnetic_order": "none"}, "notes_on_the_results": {"notes": ["In so narrow a gap the coupling may have inverted the bands, which this calculation doesn't check.", "The remaining notes are on the crystal's structure and ground state.", "Another structure of this formula, one from Alexandria in space group R-3m, lies 44 meV per atom below the crystal."]}, "run_times": {"this_property": ["HSE06 single point with band energies (14 atoms, 40 k-points, bands at 3 k-points): 29 s on 32 vCPUs (Intel Xeon).", "HSE06 single point with band energies, 2 runs (14 atoms): 12 s (12 k-points, bands at 4 k-points) and 18 s (24 k-points, bands at 3 k-points) on 16 vCPUs (AMD EPYC).", "HSE06+SOC single point (14 atoms, 24 k-points): 1.8 min on 32 vCPUs (Intel Xeon).", "HSE06+SOC single point with band energies, 2 runs (14 atoms, 24 k-points, bands at 4 k-points): 2.7 to 2.9 min each on 32 vCPUs (Intel Xeon).", "Together these used 4.4 vCPU-hours."]}}